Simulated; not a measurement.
{"formula": "Sr3BiN", "space_group": "Pm-3m", "property": "surface energy and band edges", "of": {"face": "(1 1 0)", "termination": "half a plane of Sr, with SrBiN at 1.84 Å beneath it as cut"}, "method": {"name": "r²SCAN+rVV10 on a slab, with HSE06 for the band edges that are marked so", "program": "dft", "known_error": "In our tests on ten faces, ionisation energies were on average 0.4 eV off in HSE06 and 0.8 in r²SCAN, and up to 1.1 and 1.7 too low (MgO), and seven faces' affinities 0.3 and 0.4 eV off on average, and up to 0.9 and 1.2; the surface energy is untested."}, "notes": ["The band edges are the crystal's own, and leave out the face's states in the gap.", "The cut leaves half of one plane on each side, and a face that ends in a whole plane can have very different values.", "The cut breaks 15.7 Sr–Bi (3.68 Å) and 5.2 Sr–N (2.60 Å) bonds per nm², for the two new faces together.", "The slab is bare and stoichiometric. A learned potential (PET-OMat) chose its cut and starting positions, from which r²SCAN+rVV10 relaxed it, with its middle held. A reconstruction may have been missed.", "The remaining notes are on the crystal's structure and ground state.", "The ground state's two gaps alone don't show whether spin–orbit coupling has inverted the bands.", "Without spin–orbit coupling, the gap in r²SCAN+rVV10 of a compound of Pb, Bi or Po can be far wider than the real one, as it is in PbTe and Bi₂Te₃.", "With spin–orbit coupling a gap in r²SCAN+rVV10 is usually too narrow, unless the bands are inverted, so it needn't be nearer the real one than the gap without."], "caution": "Some of these results are doubtful; see the notes after them.", "values": {"surface_energy_J_per_m2": 0.88, "ionisation_energy_eV": 1.69, "electron_affinity_eV": 1.15, "ionisation_energy_hse06_eV": 1.76, "electron_affinity_hse06_eV": 0.84, "gap_at_face_eV": 0.18, "empty_surface_states_below_conduction_bottom_eV": 0.36, "tensile_surface_stress_averaged_over_directions_N_per_m": 0.5, "outer_atoms_move_out_from_slab_middle_A": {"Sr": -0.44}}, "structure": {"cell": {"a": 5.199}, "sites": [["Sr", "3c", 0, 0.5, 0.5], ["Bi", "1a", 0, 0, 0], ["N", "1b", 0.5, 0.5, 0.5]], "relaxed_in": "r²SCAN+rVV10", "starting_structure": "a calculated one from the Materials Project", "slab": {"atoms": 30, "thickness_A": 22.1, "surface_cell": {"a": 5.2, "b": 7.35, "gamma": 90.0}}}, "ground_state": {"method": "r²SCAN+rVV10", "program": "dft", "energy_above_hull_meV_per_atom": 0, "magnetic_order": "none"}, "notes_on_the_results": {"notes": ["The ionisation energy lies outside the usual range, so it may be wrong.", "The values leave out spin–orbit coupling, which takes the crystal's gap from 0.54 to 0.33 eV, and can move both band edges. If it inverts the bands, the real face may have states that cross the gap.", "The remaining notes are on the crystal's structure and ground state.", "Learned potentials relaxed some other structures of this formula and put them higher, and DFT didn't calculate them, so one may still be lower."]}, "run_times": {"this_property": ["The learned potential PET-OMat, first guess at the structure, which DFT may not use (5 atoms): 11 s on 4 vCPUs (AMD EPYC).", "The learned potential PET-OMat, screening and relaxations of candidate slabs, 3 runs (at most 128 atoms): from 25 s (1 face) to 97 s (7 faces) on 16 vCPUs (AMD EPYC), summing to 2.7 min.", "r²SCAN+rVV10 single point, 10 runs: from 9 s (5 atoms, 252 k-points) to 65 s (30 atoms, 8 k-points, cell with vacuum) on 4 vCPUs (AMD EPYC), summing to 3.6 min.", "r²SCAN+rVV10 single point, 13 runs (cell with vacuum): from 20 s (20 atoms, 121 k-points) to 2.4 min (45 atoms, 55 k-points) on 16 vCPUs (AMD EPYC), summing to 13 min.", "r²SCAN+rVV10 relaxation in a fixed cell, 9 runs (cell with vacuum): from 20 s (20 atoms, 15 k-points, 5 steps) to 2.9 min (90 atoms, 6 k-points, 6 steps) on 16 vCPUs (AMD EPYC), summing to 11 min.", "r²SCAN+rVV10 single point with band energies, 3 runs (cell with vacuum): from 70 s (30 atoms, 24 k-points, bands at 22 k-points) to 5.1 min (90 atoms, 9 k-points, bands at 12 k-points) on 16 vCPUs (AMD EPYC), summing to 7.6 min.", "r²SCAN+rVV10 single point with band energies, 2 runs (5 atoms, bands at 1 k-point): 5 s (108 k-points) and 6 s (128 k-points) on 4 vCPUs (AMD EPYC).", "HSE06 single point (5 atoms, 108 k-points): 8 s on 16 vCPUs (AMD EPYC).", "HSE06 single point, 3 runs (cell with vacuum): from 6.8 min (20 atoms, 12 k-points) to 22 min (30 atoms, 8 k-points) on 16 vCPUs (AMD EPYC), summing to 43 min.", "HSE06 single point (60 atoms, 4 k-points, cell with vacuum): 2.3 h on 32 vCPUs (AMD EPYC).", "Together these used 95 vCPU-hours.", "These runs were for 5 cuts of its faces together."]}}